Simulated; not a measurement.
{"formula": "Mg3Fe2O5", "space_group": "P-1", "property": "Bader charges", "method": {"name": "r²SCAN+U (U = 2.5 eV on Fe), with Bader's analysis of the density", "program": "our DFT code", "known_error": "In our tests on over 100 crystals, our DFT code's and VASP's mean charges of an element differed by 0.01 e in the median, and by about 0.3 e at most, in perchlorates, where our DFT code's match a calculation with all the electrons."}, "notes": ["Sites are numbered by element in the order of the structure's list, and are given only where an element's atoms differ by 0.05 e or more.", "A Bader charge is not an oxidation state: in a salt it's usually smaller, and in an alloy it also counts how the atoms share the space.", "Our own script averages the atoms' charges, and gives any maximum of the density on a bond between two like atoms of a non-metal or metalloid to those atoms.", "The remaining notes are on the crystal's structure and ground state.", "The crystal's structure is within 0.1 Å of space group C2/m.", "In our tests on oxides, the gap in r²SCAN with a U missed measured ones by 0.5 eV on average, and was about as often too wide as too narrow.", "r²SCAN+U can choose the wrong magnetic order, or give one to a crystal that really has none."], "caution": "The crystal's structure or ground state is in some doubt; see the notes after the results.", "values": {"mean_charges_e": {"Mg": 1.75, "Fe": 1.4, "O": -1.61}, "charges_of_unlike_sites_e": {"O1": -1.63, "O2": -1.57, "O3": -1.63}, "mean_basin_volumes_Å3": {"Mg": 4.5, "Fe": 9.1, "O": 13.0}}, "structure": {"cell": {"a": 4.204, "b": 5.233, "c": 5.254, "alpha": 80.08, "beta": 65.77, "gamma": 66.64}, "sites": [["Mg", "1a", 0, 0, 0], ["Mg", "2i", 0.2025, 0.3952, 0.1967], ["Fe", "2i", 0.4016, 0.7956, 0.4025], ["O", "1d", 0.5, 0, 0], ["O", "2i", 0.0914, 0.2129, 0.6031], ["O", "2i", 0.2897, 0.6112, 0.8141]], "relaxed_in": "r²SCAN+U (U = 2.5 eV on Fe)", "starting_structure": "a calculated one from the Materials Project"}, "ground_state": {"method": "r²SCAN+U", "program": "our DFT code", "energy_above_hull_meV_per_atom": 16, "magnetic_order": "antiferromagnetic"}, "notes_on_the_results": {"notes": ["The remaining notes are on the crystal's structure and ground state.", "Learned potentials relaxed some other structures of this formula and put them higher, and DFT didn't calculate them, so one may still be lower.", "The lowest calculated mixture of competing phases rests on the fitted energy of Fe, with which that metal's compounds are usually off by 0.1 eV for each of its atoms, and seldom by over 0.3. Alloys and other metal-rich compounds of Fe are left out in r²SCAN+U, and one of them might lower the mixture."]}, "run_times": {"this_property": ["Our DFT code, r²SCAN+U single point with Bader charges (20 atoms, 320 k-points, spin-polarised): 50 s on 16 vCPUs (AMD EPYC)."]}}